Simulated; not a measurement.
{"formula": "InVO4", "space_group": "C2/m", "property": "elastic stiffness", "method": {"name": "r²SCAN, from the stresses under strains of about 1% with the atoms relaxed, at 0 K", "program": "dft", "known_error": "In our tests of r²SCAN on semiconductors and insulators without moments, the bulk modulus was typically 6% from the measured one (167 crystals), and the shear modulus 4%, mostly too high (57)."}, "notes": ["The constants are the independent ones, in Voigt's notation, with x along a and y in the plane of a and b.", "The first three moduli are a polycrystal's, as Hill's means of Reuss's and Voigt's bounds, and they give the sound speeds and the Debye temperature. The hydrostatic bulk modulus is a single crystal's, in the limit of zero pressure. The minimum conductivity is Cahill's estimate of what vibrations alone would carry in the same solid fully disordered, at high temperature, and isn't the crystal's.", "An elastically stable crystal can still have unstable vibrations.", "The remaining notes are on the crystal's structure and ground state.", "A real form can lie above another if it is made at high pressure or temperature. DFT can also misrank two forms, as r²SCAN puts rutile above anatase, and hcp Co above bcc.", "In our tests on thirteen oxides of pentavalent V, the gap in r²SCAN was from 13% narrower than the measured one to 30% wider, and more often wider."], "structure": {"cell": {"a": 10.306, "b": 9.429, "c": 7.058, "beta": 104.82}, "sites": [["In", "4g", 0, 0.1875, 0], ["In", "4i", 0.2112, 0, 0.3684], ["V", "4h", 0, 0.252, 0.5], ["V", "4i", 0.2732, 0, 0.905], ["O", "4i", 0.1412, 0, 0.0388], ["O", "4i", 0.2066, 0, 0.6622], ["O", "8j", 0.0479, 0.1553, 0.313], ["O", "8j", 0.1324, 0.3498, 0.6078], ["O", "8j", 0.1402, 0.3512, 0.027]], "relaxed_in": "r²SCAN", "starting_structure": "a calculated one from the Materials Project"}, "values": {"bulk_modulus_GPa": 131, "shear_modulus_GPa": 41.5, "young_modulus_GPa": 113, "poisson_ratio": 0.36, "elastically_stable": true, "elastic_constants_GPa": {"C11": 190, "C12": 118, "C13": 88.6, "C22": 183, "C23": 84.5, "C33": 232, "C44": 22.1, "C55": 29.7, "C66": 77.0, "C15": -0.8, "C25": -0.1, "C35": -12.0, "C46": -0.9}, "density_g_per_cm3": 4.6, "hydrostatic_bulk_modulus_GPa": 131, "bulk_modulus_bounds_GPa": [131, 132], "shear_modulus_bounds_GPa": [36.5, 46.6], "universal_anisotropy_index": 1.4, "bulk_over_shear_modulus": 3.17, "young_moduli_along_x_y_z_GPa": [107, 104, 178], "linear_compressibilities_along_x_y_z_per_TPa": [2.39, 2.8, 2.44], "longitudinal_sound_speed_km_per_s": 6.37, "transverse_sound_speed_km_per_s": 3.0, "mean_sound_speed_km_per_s": 3.38, "debye_temperature_K": 419, "minimum_lattice_thermal_conductivity_W_per_m_K": 1.2}, "measured": ["Measured on InVO4 (Cmcm): bulk modulus 69 GPa (powder, synchrotron X-ray diffraction in a diamond-anvil cell).", "Measured on InVO4 (CrVO4-type, Cmcm): bulk modulus 69 GPa.", "Measured on InVO4 (phase not stated): density 4.61 g/cm³ (crystalline phase)."], "ground_state": {"method": "r²SCAN", "program": "dft", "energy_above_hull_meV_per_atom": 24, "magnetic_order": "none"}, "notes_on_the_results": {"notes": ["The remaining notes are on the crystal's structure and ground state.", "The crystal lies 24 meV per atom above another structure of this formula, a measured one (COD 2106117) in space group Cmcm."]}, "run_times": {"this_property": ["r²SCAN relaxation in a fixed cell for the elastic constants, 9 runs (24 atoms, 60 k-points): from 13 s (3 steps) to 2.5 min (7 steps) on 16 vCPUs, summing to 12 min."]}}